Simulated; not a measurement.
{"formula": "Lu2V2O7", "space_group": "P1", "property": "Bader charges", "method": {"name": "r²SCAN+U (U = 1 eV on V), with Bader's analysis of the density", "program": "our DFT code", "known_error": "In our tests on over 100 crystals, our DFT code's and VASP's mean charges of an element differed by 0.01 e in the median, and by about 0.3 e at most, in perchlorates, where our DFT code's match a calculation with all the electrons."}, "notes": ["Sites are numbered by element in the order of the structure's list, and are given only where an element's atoms differ by 0.05 e or more.", "A Bader charge is not an oxidation state: in a salt it's usually smaller, and in an alloy it also counts how the atoms share the space.", "Our own script averages the atoms' charges, and gives any maximum of the density on a bond between two like atoms of a non-metal or metalloid to those atoms.", "The remaining notes are on the crystal's structure and ground state.", "The crystal's structure is within 0.1 Å of space group P-1.", "In our tests on oxides, the gap in r²SCAN with a U missed measured ones by 0.5 eV on average, and was about as often too wide as too narrow.", "r²SCAN+U can choose the wrong magnetic order, or give one to a crystal that really has none.", "With a U, an order of the d orbitals can distort a crystal far more than it really does."], "caution": "The crystal's structure or ground state is in some doubt; see the notes after the results.", "structure": {"cell": {"a": 5.667, "b": 7.197, "c": 8.057, "alpha": 84.3, "beta": 81.08, "gamma": 70.83}, "sites": [["Lu", "1a", 0, 0, 0], ["Lu", "1a", 0.0175, 0.4924, 0.5005], ["Lu", "1a", 0.6219, 0.8105, 0.8109], ["Lu", "1a", 0.64, 0.3031, 0.3127], ["V", "1a", 0.0523, 0.4843, 0.0976], ["V", "1a", 0.0926, 0.9655, 0.5633], ["V", "1a", 0.5417, 0.3391, 0.7522], ["V", "1a", 0.5778, 0.8231, 0.2194], ["O", "1a", 0.2412, 0.9524, 0.7467], ["O", "1a", 0.2643, 0.4499, 0.2603], ["O", "1a", 0.3076, 0.4206, 0.9065], ["O", "1a", 0.3347, 0.8804, 0.4043], ["O", "1a", 0.3751, 0.8512, 0.0591], ["O", "1a", 0.3978, 0.3476, 0.5732], ["O", "1a", 0.7085, 0.0951, 0.8165], ["O", "1a", 0.709, 0.5104, 0.7255], ["O", "1a", 0.7201, 0.0097, 0.2338], ["O", "1a", 0.7596, 0.5721, 0.3053], ["O", "1a", 0.8716, 0.737, 0.0092], ["O", "1a", 0.9143, 0.2884, 0.0838], ["O", "1a", 0.9286, 0.7866, 0.5938], ["O", "1a", 0.9301, 0.2119, 0.4943]], "relaxed_in": "r²SCAN+U (U = 1 eV on V)", "starting_structure": "a calculated one from the Alexandria database"}, "values": {"mean_charges_e": {"Lu": 2.24, "V": 2.14, "O": -1.25}, "charges_of_unlike_sites_e": {"V1": 2.0, "V2": 2.19, "V3": 2.27, "V4": 2.12, "O1": -1.27, "O2": -1.32, "O3": -1.04, "O4": -1.08, "O5": -1.29, "O6": -1.22, "O7": -1.25, "O8": -1.24, "O9": -1.28, "O10": -1.33, "O11": -1.34, "O12": -1.32, "O13": -1.28, "O14": -1.28}, "mean_basin_volumes_Å3": {"Lu": 12.5, "V": 8.0, "O": 16.0}}, "ground_state": {"method": "r²SCAN+U", "program": "our DFT code", "energy_above_hull_meV_per_atom": 58, "magnetic_order": "ferromagnetic", "kind_of_order_is_decided_in_this_method": false}, "notes_on_the_results": {"notes": ["The remaining notes are on the crystal's structure and ground state.", "The crystal's relaxation began in space group C2/m with 11 atoms in the primitive cell, and didn't keep that symmetry.", "Another structure of this formula, one from the Materials Project in space group Fd-3m, lies 23 meV per atom below the crystal.", "The magnetic order is undecided, since the lowest states are too close to rank with confidence.", "The gap depends on the order: in r²SCAN+U and on the same k-points, another state, with opposed spins and no net moment, has a gap that is 0.13 eV wider."]}, "run_times": {"this_property": ["Our DFT code, r²SCAN+U single point with Bader charges (44 atoms, 72 k-points, spin-polarised): 8.2 min on 16 vCPUs (AMD EPYC)."]}}